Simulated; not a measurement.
{"formula": "ZrCoRhAl", "space_group": "F-43m", "property": "plasma frequency and Fermi velocity", "method": {"name": "r²SCAN", "program": "The DFT code and BoltzTraP2 26.3.1", "known_error": "In our tests on 28 metals, its plasma frequencies missed the measured ones by 13% in the median and were mostly too high, most of all in the magnets Fe and FeSn, at 1.7 and 2.6 times the measured."}, "notes": ["BoltzTraP2 interpolated the bands from 168 irreducible k-points. The sums over the Fermi surface are at 300 K, without spin–orbit coupling, averaged over magnetic domains. The plasma frequency is Drude's, unscreened. All electrons are taken to have one mean free path λ, which isn't calculated. Correlations that make electrons heavier are left out.", "These are the figures of the magnetic order that is given, and can change much with that order.", "The remaining notes are on the crystal's structure and ground state.", "r²SCAN can give a metal moments that are too large, or that the real one lacks, and can choose the wrong order."], "structure": {"cell": {"a": 6.207}, "sites": [["Zr", "4a", 0, 0, 0], ["Co", "4c", 0.25, 0.25, 0.25], ["Rh", "4d", 0.75, 0.75, 0.75], ["Al", "4b", 0.5, 0.5, 0.5]], "relaxed_in": "r²SCAN", "starting_structure": "a calculated one from the Open Quantum Materials Database"}, "values": {"plasma_frequency_eV": 3.33, "rms_fermi_velocity_1e5_m_per_s": 4.54, "resistivity_times_mean_free_path_1e-16_ohm_m2": 20.6}, "ground_state": {"method": "r²SCAN", "program": "dft", "energy_above_hull_meV_per_atom": 0, "magnetic_order": "antiferromagnetic"}, "notes_on_the_results": {"notes": ["On their own k-mesh, these sums have 0.31 states per eV and atom at the Fermi level."]}, "run_times": {"this_property": ["r²SCAN single point with band energies, 3 runs (8 atoms, 720 k-points, spin-polarised): from 15 s (bands at 75 k-points) to 29 s (bands at 320 k-points) on 16 vCPUs (AMD EPYC), summing to 60 s.", "BoltzTraP2, band interpolation and Boltzmann transport, 2 runs (8 atoms, 10 bands): 4 s (168 irreducible k-points) and 6 s (75 irreducible k-points) on 4 vCPUs (AMD EPYC).", "Together these used 17 vCPU-minutes."]}}